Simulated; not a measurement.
{"material": "amorphous Ga₀.₆Zr₀.₄O₁.₇ on GaN", "family": "amorphous insulators on GaN and silicon carbide", "design": {"channel": "GaN", "host": "Ga", "guest": "Zr", "share": 0.4, "nitrogen": 0}, "what": "one periodic stack of amorphous Ga₀.₆Zr₀.₄O₁.₇ and GaN(0001), with two interfaces", "formula": "Ga146Zr17H18N120O82", "method": "Quenched from the melt with the learned potential PET-MAD, and partly relaxed in r²SCAN with the channel's inner planes held. The barriers use this stack's line-up, HSE06 edges for the channel, and dielectric-dependent PBE0 edges for the vibrating glass. The channel is two mirrored halves, whose backs are capped with hydrogen and face each other across a gap.", "check_against_measurements": {"summary": "Barriers for holes were compared with 18 photoemission values from three groups, mostly of simple oxides on GaN. A change of insulator within one group's values was 0.63 eV off, against 1.03 eV for predicting no change, but among the metal oxides alone it was hardly better than predicting no change. Barriers for electrons failed the same check (1.6 eV off, no better than no change), and oxynitrides, the interface's own dipole and the other properties are unchecked.", "properties": {"barrier for holes": {"bar": "missed, with an error in a change of 0.63 eV, where 0.5 was allowed and predicting no change gives 1.03", "least_change_taken_as_resolved": "0.65 eV"}}, "failed": {"barrier for electrons": "an error in a change of 1.63 eV, against a bar of 0.50 and 1.60 for predicting no change"}}, "known_limit": "Against 12 measured cases on GaN and SiC, ten of this method's conduction edges were within about 0.8 eV, as often high as low. MgO's was about 3 eV too low, and that of an oxide of Al and Ti 1.5 eV too high. So a change in the barrier for electrons between insulators was no better than predicting none.", "caveats": ["By our own rule, a cell is partly crystallised if its cations' strongest Bragg peak is over half a perfect crystal's. Glassy ones have 0.15 to 0.4 of it, and some lie between.", "The hybrid's gaps of these glasses can miss those of real films by about 2 eV either way. Silica's is 9.9 eV against a measured 8.9 (Afanas'ev and Stesmans, 2000), and MgO's barriers on GaN are 2.3 eV for holes and 0.1 for electrons, against a measured 1.2 and 2.8 (Supardan and colleagues, 2019)."], "against_photoemission": "This very pair wasn't compared. In the check's Ga₂O₃ on GaN, the insulator's conduction edge over the channel's valence edge is 0.38 eV below one group's measured value, and the barrier for holes is within 0.1 eV of one group's measured value. This design may miss by another amount.", "quench_ps": 14.1, "partly_crystallised": false, "strongest_bragg_peak_of_the_cations": 0.273, "barriers_ev": {"electrons": 1.529, "holes": 0.605}, "r2scan_gap_at_one_k_point_ev": 2.233, "largest_force_left_ev_angstrom": 0.081, "structure_from_learned_potential": {"lattice_angstrom": [[9.567, 5.524, 0.0], [-9.567, 5.524, 0.0], [0.0, 0.0, 45.941]], "sites_fractional": [["Ga", 0.004, 0.4979, 0.6129], ["Ga", 0.169, 0.8346, 0.6082], ["Ga", 0.0001, 0.0003, 0.6088], ["Ga", 0.1738, 0.3349, 0.6123], ["Ga", 0.3369, 0.6669, 0.6122], ["Ga", 0.3353, 0.1653, 0.6092], ["Ga", 0.5068, 0.5011, 0.6101], ["Ga", 0.6653, 0.8334, 0.6116], ["Ga", 0.4975, 0.9971, 0.6113], ["Ga", 0.672, 0.3343, 0.6102], ["Ga", 0.8409, 0.6708, 0.6091], ["Ga", 0.8353, 0.1637, 0.6112], ["N", 0.1682, 0.6637, 0.5979], ["N", 0.3364, 0.0014, 0.5954], ["N", 0.1688, 0.1685, 0.597], ["N", 0.3388, 0.5014, 0.5974], ["N", 0.4992, 0.8321, 0.5969], ["N", 0.5045, 0.333, 0.5964], ["N", 0.671, 0.6691, 0.5972], ["N", 0.8315, 0.9984, 0.5963], ["N", 0.6675, 0.1646, 0.5979], ["N", 0.8404, 0.5016, 0.5969], ["N", 0.0023, 0.8353, 0.595], ["N", 0.0046, 0.3319, 0.598], ["Ga", 0.1667, 0.6654, 0.5547], ["Ga", 0.3343, 0.0004, 0.5536], ["Ga", 0.1669, 0.1675, 0.5542], ["Ga", 0.3339, 0.5003, 0.5546], ["Ga", 0.4996, 0.833, 0.5545], ["Ga", 0.5008, 0.3334, 0.554], ["Ga", 0.6671, 0.6675, 0.5543], ["Ga", 0.8324, 0.9997, 0.5541], ["Ga", 0.6665, 0.166, 0.5547], ["Ga", 0.8349, 0.5002, 0.5543], ["Ga", 0.0001, 0.8336, 0.5533], ["Ga", 0.0008, 0.3332, 0.555], ["N", 0.0, 0.5, 0.5403], ["N", 0.1667, 0.8333, 0.5403], ["N", 0.0, 0.0, 0.5403], ["N", 0.1667, 0.3333, 0.5403], ["N", 0.3333, 0.6667, 0.5403], ["N", 0.3333, 0.1667, 0.5403], ["N", 0.5, 0.5, 0.5403], ["N", 0.6667, 0.8333, 0.5403], ["N", 0.5, 0.0, 0.5403], ["N", 0.6667, 0.3333, 0.5403], ["N", 0.8333, 0.6667, 0.5403], ["N", 0.8333, 0.1667, 0.5403], ["Ga", 0.0, 0.5, 0.4977], ["Ga", 0.1667, 0.8333, 0.4977], ["Ga", 0.0, 0.0, 0.4977], ["Ga", 0.1667, 0.3333, 0.4977], ["Ga", 0.3333, 0.6667, 0.4977], ["Ga", 0.3333, 0.1667, 0.4977], ["Ga", 0.5, 0.5, 0.4977], ["Ga", 0.6667, 0.8333, 0.4977], ["Ga", 0.5, 0.0, 0.4977], ["Ga", 0.6667, 0.3333, 0.4977], ["Ga", 0.8333, 0.6667, 0.4977], ["Ga", 0.8333, 0.1667, 0.4977], ["N", 0.1667, 0.6667, 0.4837], ["N", 0.3333, 1.0, 0.4837], ["N", 0.1667, 0.1667, 0.4837], ["N", 0.3333, 0.5, 0.4837], ["N", 0.5, 0.8333, 0.4837], ["N", 0.5, 0.3333, 0.4837], ["N", 0.6667, 0.6667, 0.4837], ["N", 0.8333, 1.0, 0.4837], ["N", 0.6667, 0.1667, 0.4837], ["N", 0.8333, 0.5, 0.4837], ["N", 0.0, 0.8333, 0.4837], ["N", 1.0, 0.3333, 0.4837], ["Ga", 0.1667, 0.6667, 0.4411], ["Ga", 0.3333, 1.0, 0.4411], ["Ga", 0.1667, 0.1667, 0.4411], ["Ga", 0.3333, 0.5, 0.4411], ["Ga", 0.5, 0.8333, 0.4411], ["Ga", 0.5, 0.3333, 0.4411], ["Ga", 0.6667, 0.6667, 0.4411], ["Ga", 0.8333, 1.0, 0.4411], ["Ga", 0.6667, 0.1667, 0.4411], ["Ga", 0.8333, 0.5, 0.4411], ["Ga", 0.0, 0.8333, 0.4411], ["Ga", 1.0, 0.3333, 0.4411], ["N", 0.0, 0.5, 0.4272], ["N", 0.1667, 0.8333, 0.4272], ["N", 0.0, 0.0, 0.4272], ["N", 0.1667, 0.3333, 0.4272], ["N", 0.3333, 0.6667, 0.4272], ["N", 0.3333, 0.1667, 0.4272], ["N", 0.5, 0.5, 0.4272], ["N", 0.6667, 0.8333, 0.4272], ["N", 0.5, 0.0, 0.4272], ["N", 0.6667, 0.3333, 0.4272], ["N", 0.8333, 0.6667, 0.4272], ["N", 0.8333, 0.1667, 0.4272], ["Ga", 0.0, 0.5, 0.3846], ["Ga", 0.1667, 0.8333, 0.3846], ["Ga", 0.0, 0.0, 0.3846], ["Ga", 0.1667, 0.3333, 0.3846], ["Ga", 0.3333, 0.6667, 0.3846], ["Ga", 0.3333, 0.1667, 0.3846], ["Ga", 0.5, 0.5, 0.3846], ["Ga", 0.6667, 0.8333, 0.3846], ["Ga", 0.5, 0.0, 0.3846], ["Ga", 0.6667, 0.3333, 0.3846], ["Ga", 0.8333, 0.6667, 0.3846], ["Ga", 0.8333, 0.1667, 0.3846], ["N", 0.1667, 0.6667, 0.3707], ["N", 0.3333, 1.0, 0.3707], ["N", 0.1667, 0.1667, 0.3707], ["N", 0.3333, 0.5, 0.3707], ["N", 0.5, 0.8333, 0.3707], ["N", 0.5, 0.3333, 0.3707], ["N", 0.6667, 0.6667, 0.3707], ["N", 0.8333, 1.0, 0.3707], ["N", 0.6667, 0.1667, 0.3707], ["N", 0.8333, 0.5, 0.3707], ["N", 0.0, 0.8333, 0.3707], ["N", 1.0, 0.3333, 0.3707], ["H", 0.3333, 1.0, 0.3485], ["H", 0.1667, 0.1667, 0.3485], ["H", 0.3333, 0.5, 0.3485], ["H", 0.5, 0.8333, 0.3485], ["H", 0.6667, 0.6667, 0.3485], ["H", 0.6667, 0.1667, 0.3485], ["H", 0.8333, 0.5, 0.3485], ["H", 0.0, 0.8333, 0.3485], ["H", 1.0, 0.3333, 0.3485], ["Ga", 0.0011, 0.4983, 0.9975], ["Ga", 0.165, 0.8343, 0.0008], ["Ga", 0.0005, 0.0029, 0.9978], ["Ga", 0.1657, 0.3306, 0.0009], ["Ga", 0.3353, 0.67, 0.0017], ["Ga", 0.3325, 0.1701, 0.9996], ["Ga", 0.5007, 0.5048, 1.0], ["Ga", 0.6699, 0.8372, 0.0019], ["Ga", 0.4999, 0.9989, 0.0036], ["Ga", 0.6661, 0.3324, 0.9997], ["Ga", 0.8339, 0.6641, 0.9982], ["Ga", 0.8274, 0.1665, 0.0004], ["N", 0.1646, 0.6657, 0.0134], ["N", 0.3309, 0.0023, 0.0143], ["N", 0.1648, 0.1643, 0.0144], ["N", 0.333, 0.5008, 0.014], ["N", 0.5024, 0.8333, 0.0161], ["N", 0.5003, 0.3369, 0.0131], ["N", 0.6695, 0.6674, 0.0136], ["N", 0.8368, 0.0036, 0.014], ["N", 0.6643, 0.1688, 0.0153], ["N", 0.8355, 0.4979, 0.013], ["N", 0.997, 0.8339, 0.0126], ["N", 0.9983, 0.3331, 0.0131], ["Ga", 0.1657, 0.666, 0.0563], ["Ga", 0.3325, 0.0006, 0.0567], ["Ga", 0.166, 0.1657, 0.0565], ["Ga", 0.3336, 0.5, 0.0566], ["Ga", 0.5006, 0.8331, 0.0577], ["Ga", 0.5001, 0.3337, 0.0561], ["Ga", 0.6675, 0.6664, 0.0563], ["Ga", 0.8347, 0.0009, 0.0564], ["Ga", 0.667, 0.1677, 0.0572], ["Ga", 0.8341, 0.4997, 0.0558], ["Ga", 0.999, 0.8336, 0.0557], ["Ga", 0.9997, 0.3338, 0.056], ["N", 0.0, 0.5, 0.0705], ["N", 0.1667, 0.8333, 0.0705], ["N", 0.0, 0.0, 0.0705], ["N", 0.1667, 0.3333, 0.0705], ["N", 0.3333, 0.6667, 0.0705], ["N", 0.3333, 0.1667, 0.0705], ["N", 0.5, 0.5, 0.0705], ["N", 0.6667, 0.8333, 0.0705], ["N", 0.5, 0.0, 0.0705], ["N", 0.6667, 0.3333, 0.0705], ["N", 0.8333, 0.6667, 0.0705], ["N", 0.8333, 0.1667, 0.0705], ["Ga", 0.0, 0.5, 0.1131], ["Ga", 0.1667, 0.8333, 0.1131], ["Ga", 0.0, 0.0, 0.1131], ["Ga", 0.1667, 0.3333, 0.1131], ["Ga", 0.3333, 0.6667, 0.1131], ["Ga", 0.3333, 0.1667, 0.1131], ["Ga", 0.5, 0.5, 0.1131], ["Ga", 0.6667, 0.8333, 0.1131], ["Ga", 0.5, 0.0, 0.1131], ["Ga", 0.6667, 0.3333, 0.1131], ["Ga", 0.8333, 0.6667, 0.1131], ["Ga", 0.8333, 0.1667, 0.1131], ["N", 0.1667, 0.6667, 0.127], ["N", 0.3333, 1.0, 0.127], ["N", 0.1667, 0.1667, 0.127], ["N", 0.3333, 0.5, 0.127], ["N", 0.5, 0.8333, 0.127], ["N", 0.5, 0.3333, 0.127], ["N", 0.6667, 0.6667, 0.127], ["N", 0.8333, 1.0, 0.127], ["N", 0.6667, 0.1667, 0.127], ["N", 0.8333, 0.5, 0.127], ["N", 0.0, 0.8333, 0.127], ["N", 1.0, 0.3333, 0.127], ["Ga", 0.1667, 0.6667, 0.1696], ["Ga", 0.3333, 1.0, 0.1696], ["Ga", 0.1667, 0.1667, 0.1696], ["Ga", 0.3333, 0.5, 0.1696], ["Ga", 0.5, 0.8333, 0.1696], ["Ga", 0.5, 0.3333, 0.1696], ["Ga", 0.6667, 0.6667, 0.1696], ["Ga", 0.8333, 1.0, 0.1696], ["Ga", 0.6667, 0.1667, 0.1696], ["Ga", 0.8333, 0.5, 0.1696], ["Ga", 0.0, 0.8333, 0.1696], ["Ga", 1.0, 0.3333, 0.1696], ["N", 0.0, 0.5, 0.1835], ["N", 0.1667, 0.8333, 0.1835], ["N", 0.0, 0.0, 0.1835], ["N", 0.1667, 0.3333, 0.1835], ["N", 0.3333, 0.6667, 0.1835], ["N", 0.3333, 0.1667, 0.1835], ["N", 0.5, 0.5, 0.1835], ["N", 0.6667, 0.8333, 0.1835], ["N", 0.5, 0.0, 0.1835], ["N", 0.6667, 0.3333, 0.1835], ["N", 0.8333, 0.6667, 0.1835], ["N", 0.8333, 0.1667, 0.1835], ["Ga", 0.0, 0.5, 0.2261], ["Ga", 0.1667, 0.8333, 0.2261], ["Ga", 0.0, 0.0, 0.2261], ["Ga", 0.1667, 0.3333, 0.2261], ["Ga", 0.3333, 0.6667, 0.2261], ["Ga", 0.3333, 0.1667, 0.2261], ["Ga", 0.5, 0.5, 0.2261], ["Ga", 0.6667, 0.8333, 0.2261], ["Ga", 0.5, 0.0, 0.2261], ["Ga", 0.6667, 0.3333, 0.2261], ["Ga", 0.8333, 0.6667, 0.2261], ["Ga", 0.8333, 0.1667, 0.2261], ["N", 0.1667, 0.6667, 0.2401], ["N", 0.3333, 1.0, 0.2401], ["N", 0.1667, 0.1667, 0.2401], ["N", 0.3333, 0.5, 0.2401], ["N", 0.5, 0.8333, 0.2401], ["N", 0.5, 0.3333, 0.2401], ["N", 0.6667, 0.6667, 0.2401], ["N", 0.8333, 1.0, 0.2401], ["N", 0.6667, 0.1667, 0.2401], ["N", 0.8333, 0.5, 0.2401], ["N", 0.0, 0.8333, 0.2401], ["N", 1.0, 0.3333, 0.2401], ["H", 0.3333, 1.0, 0.2623], ["H", 0.1667, 0.1667, 0.2623], ["H", 0.3333, 0.5, 0.2623], ["H", 0.5, 0.8333, 0.2623], ["H", 0.6667, 0.6667, 0.2623], ["H", 0.6667, 0.1667, 0.2623], ["H", 0.8333, 0.5, 0.2623], ["H", 0.0, 0.8333, 0.2623], ["H", 1.0, 0.3333, 0.2623], ["O", 0.0421, 0.5199, 0.8883], ["O", 0.0127, 0.4663, 0.6542], ["O", 0.3692, 0.5067, 0.8656], ["O", 0.5356, 0.3976, 0.9121], ["O", 0.1625, 0.4656, 0.7094], ["Ga", 0.19, 0.5063, 0.6721], ["O", 0.6586, 0.674, 0.7438], ["O", 0.7271, 0.5857, 0.8599], ["O", 0.9541, 0.7108, 0.7471], ["Zr", 0.5699, 0.2825, 0.7236], ["Zr", 0.8275, 0.0182, 0.9357], ["Ga", 0.0213, 0.095, 0.8333], ["O", 0.7029, 0.2627, 0.8959], ["O", 0.0542, 0.3151, 0.7661], ["Ga", 0.7221, 0.1054, 0.7229], ["O", 0.3607, 0.8046, 0.7041], ["Zr", 0.0141, 0.585, 0.8414], ["Ga", 0.7005, 0.5186, 0.6657], ["Ga", 0.7143, 0.8993, 0.8208], ["O", 0.974, 0.9831, 0.6483], ["O", 0.4765, 0.7164, 0.9076], ["Zr", 0.3375, 0.3445, 0.9295], ["O", 0.6506, 0.3219, 0.9588], ["O", 0.3625, 0.7018, 0.962], ["O", 0.6414, 0.9436, 0.6992], ["O", 0.1646, 0.0654, 0.8203], ["O", 0.5689, 0.9387, 0.8206], ["Ga", 0.3597, 0.1943, 0.837], ["O", 0.2215, 0.1749, 0.9065], ["Zr", 0.0624, 0.9255, 0.7325], ["O", 0.1861, 0.5642, 0.839], ["O", 0.6321, 0.7758, 0.7897], ["O", 0.4561, 0.9694, 0.6508], ["O", 0.4011, 0.7857, 0.8597], ["O", 0.6581, 0.2159, 0.8003], ["Ga", 0.8383, 0.3168, 0.6691], ["O", 0.0181, 0.4948, 0.9555], ["Zr", 0.5352, 0.5319, 0.8408], ["O", 0.3995, 0.5912, 0.8099], ["O", 0.7642, 0.8618, 0.9054], ["Zr", 0.1812, 0.0136, 0.9307], ["O", 0.4299, 0.0916, 0.7026], ["Ga", 0.5147, 0.6976, 0.9451], ["O", 0.4447, 0.2569, 0.7567], ["Zr", 0.2734, 0.6116, 0.8854], ["Ga", 0.3238, 0.3026, 0.7405], ["Ga", 0.9906, 0.1514, 0.7484], ["O", 0.4155, 0.3373, 0.7042], ["O", 0.1987, 0.8891, 0.7555], ["O", 0.9011, 0.1256, 0.7116], ["O", 0.0282, 0.7587, 0.8576], ["O", 0.159, 0.9334, 0.6951], ["Zr", 0.8619, 0.7842, 0.8796], ["O", 0.7119, 0.3638, 0.6502], ["O", 0.2, 0.629, 0.7703], ["O", 0.7656, 0.0689, 0.8635], ["Zr", 0.8255, 0.9844, 0.6781], ["Zr", 0.5982, 0.8813, 0.8788], ["O", 0.8318, 0.4001, 0.8477], ["O", 0.3426, 0.0368, 0.8524], ["O", 0.8367, 0.1612, 0.652], ["O", 0.0215, 0.8304, 0.9125], ["Ga", 0.3193, 0.006, 0.6696], ["O", 0.8358, 0.6304, 0.9588], ["O", 0.3148, 0.1841, 0.9596], ["O", 0.6631, 0.7705, 0.8516], ["Ga", 0.3366, 0.8486, 0.944], ["Zr", 0.7153, 0.4084, 0.8014], ["Ga", 0.6834, 0.4881, 0.9388], ["Ga", 0.1707, 0.9154, 0.8377], ["O", 0.1705, 0.3251, 0.9613], ["O", 0.3368, 0.168, 0.6498], ["O", 0.2272, 0.7301, 0.9145], ["O", 0.8528, 0.6763, 0.6501], ["O", 0.3384, 0.662, 0.6531], ["O", 0.8786, 0.0312, 0.8082], ["Zr", 0.5853, 0.142, 0.9312], ["Ga", 0.0816, 0.7007, 0.7748], ["O", 0.5517, 0.3426, 0.8462], ["O", 0.9646, 0.9609, 0.8618], ["O", 0.8967, 0.8614, 0.6986], ["O", 0.9295, 0.5652, 0.8006], ["O", 0.354, 0.4731, 0.7544], ["O", 0.4913, 0.9899, 0.9642], ["Ga", 0.7705, 0.5945, 0.7384], ["O", 0.7918, 0.1473, 0.9613], ["O", 0.7535, 0.269, 0.7044], ["O", 0.1815, 0.7812, 0.813], ["O", 0.9974, 0.0103, 0.9565], ["Ga", 0.6068, 0.0475, 0.7843], ["O", 0.9271, 0.9591, 0.7562], ["Zr", 0.3779, 0.9333, 0.7343], ["O", 0.3423, 0.3412, 0.8238], ["Ga", 0.0719, 0.3763, 0.9364], ["O", 0.7198, 0.4275, 0.7573], ["O", 0.7057, 0.4934, 0.704], ["O", 0.6038, 0.5168, 0.7998], ["Ga", 0.0066, 0.8483, 0.6671], ["O", 0.169, 0.8345, 0.9601], ["O", 0.6393, 0.0054, 0.9157], ["Ga", 0.7395, 0.8596, 0.758], ["Zr", 0.0145, 0.6447, 0.9248], ["O", 0.1617, 0.8585, 0.647], ["O", 0.2179, 0.3618, 0.653], ["O", 0.0572, 0.2738, 0.8466], ["Ga", 0.2344, 0.4195, 0.8341], ["O", 0.6769, 0.8402, 0.9614], ["O", 0.5068, 0.5282, 0.9583], ["O", 0.1538, 0.1463, 0.7361], ["O", 0.6476, 0.8451, 0.6515], ["Ga", 0.5157, 0.5876, 0.7759], ["Ga", 0.6892, 0.4088, 0.8772], ["Ga", 0.1827, 0.4796, 0.7488], ["O", 0.3734, 0.024, 0.9215], ["Ga", 0.4838, 0.8388, 0.673], ["O", 0.2403, 0.4557, 0.9153], ["Ga", 0.3608, 0.3322, 0.6674], ["Zr", 0.3664, 0.7603, 0.8119], ["O", 0.7363, 0.0286, 0.7592], ["Zr", 0.878, 0.2607, 0.8737], ["O", 0.5273, 0.4828, 0.6504], ["O", 0.8174, 0.5448, 0.9071], ["O", 0.5759, 0.1117, 0.7446], ["O", 0.9467, 0.2251, 0.9132], ["O", 0.435, 0.8847, 0.7743]]}, "structure_after_r2scan": {"lattice_angstrom": [[9.567, 5.524, 0.0], [-9.567, 5.524, 0.0], [0.0, 0.0, 45.941]], "sites_fractional": [["Ga", 0.0029, 0.4972, 0.6129], ["Ga", 0.168, 0.834, 0.6085], ["Ga", 0.9994, 0.9996, 0.6091], ["Ga", 0.1728, 0.3345, 0.6123], ["Ga", 0.3362, 0.6664, 0.6121], ["Ga", 0.3345, 0.1647, 0.6093], ["Ga", 0.5057, 0.5006, 0.6102], ["Ga", 0.6647, 0.833, 0.6115], ["Ga", 0.4964, 0.9963, 0.6113], ["Ga", 0.671, 0.3335, 0.6103], ["Ga", 0.8401, 0.67, 0.6093], ["Ga", 0.8348, 0.1633, 0.6114], ["N", 0.1674, 0.6634, 0.5979], ["N", 0.3353, 0.0007, 0.5955], ["N", 0.168, 0.168, 0.597], ["N", 0.3381, 0.5009, 0.5973], ["N", 0.4986, 0.8316, 0.5968], ["N", 0.5037, 0.3324, 0.5964], ["N", 0.6703, 0.6685, 0.5972], ["N", 0.8312, 0.9983, 0.5963], ["N", 0.6669, 0.164, 0.5979], ["N", 0.8396, 0.5011, 0.5969], ["N", 0.0014, 0.8346, 0.5951], ["N", 0.0039, 0.3316, 0.598], ["Ga", 0.1666, 0.6654, 0.5548], ["Ga", 0.3342, 0.0004, 0.5537], ["Ga", 0.1668, 0.1674, 0.5543], ["Ga", 0.3338, 0.5003, 0.5547], ["Ga", 0.4996, 0.833, 0.5546], ["Ga", 0.5007, 0.3333, 0.5541], ["Ga", 0.6672, 0.6675, 0.5545], ["Ga", 0.8324, 0.9997, 0.5542], ["Ga", 0.6664, 0.1659, 0.5548], ["Ga", 0.8349, 0.5003, 0.5544], ["Ga", 1.0, 0.8335, 0.5534], ["Ga", 0.0008, 0.3332, 0.555], ["N", 0.0, 0.5, 0.5403], ["N", 0.1667, 0.8333, 0.5403], ["N", 0.0, 0.0, 0.5403], ["N", 0.1667, 0.3333, 0.5403], ["N", 0.3333, 0.6667, 0.5403], ["N", 0.3333, 0.1667, 0.5403], ["N", 0.5, 0.5, 0.5403], ["N", 0.6667, 0.8333, 0.5403], ["N", 0.5, 0.0, 0.5403], ["N", 0.6667, 0.3333, 0.5403], ["N", 0.8333, 0.6667, 0.5403], ["N", 0.8333, 0.1667, 0.5403], ["Ga", 0.0, 0.5, 0.4977], ["Ga", 0.1667, 0.8333, 0.4977], ["Ga", 0.0, 0.0, 0.4977], ["Ga", 0.1667, 0.3333, 0.4977], ["Ga", 0.3333, 0.6667, 0.4977], ["Ga", 0.3333, 0.1667, 0.4977], ["Ga", 0.5, 0.5, 0.4977], ["Ga", 0.6667, 0.8333, 0.4977], ["Ga", 0.5, 0.0, 0.4977], ["Ga", 0.6667, 0.3333, 0.4977], ["Ga", 0.8333, 0.6667, 0.4977], ["Ga", 0.8333, 0.1667, 0.4977], ["N", 0.1667, 0.6667, 0.4837], ["N", 0.3333, 1.0, 0.4837], ["N", 0.1667, 0.1667, 0.4837], ["N", 0.3333, 0.5, 0.4837], ["N", 0.5, 0.8333, 0.4837], ["N", 0.5, 0.3333, 0.4837], ["N", 0.6667, 0.6667, 0.4837], ["N", 0.8333, 1.0, 0.4837], ["N", 0.6667, 0.1667, 0.4837], ["N", 0.8333, 0.5, 0.4837], ["N", 0.0, 0.8333, 0.4837], ["N", 1.0, 0.3333, 0.4837], ["Ga", 0.1667, 0.6667, 0.4411], ["Ga", 0.3333, 1.0, 0.4411], ["Ga", 0.1667, 0.1667, 0.4411], ["Ga", 0.3333, 0.5, 0.4411], ["Ga", 0.5, 0.8333, 0.4411], ["Ga", 0.5, 0.3333, 0.4411], ["Ga", 0.6667, 0.6667, 0.4411], ["Ga", 0.8333, 1.0, 0.4411], ["Ga", 0.6667, 0.1667, 0.4411], ["Ga", 0.8333, 0.5, 0.4411], ["Ga", 0.0, 0.8333, 0.4411], ["Ga", 1.0, 0.3333, 0.4411], ["N", 0.0, 0.5, 0.4272], ["N", 0.1667, 0.8333, 0.4272], ["N", 0.0, 0.0, 0.4272], ["N", 0.1667, 0.3333, 0.4272], ["N", 0.3333, 0.6667, 0.4272], ["N", 0.3333, 0.1667, 0.4272], ["N", 0.5, 0.5, 0.4272], ["N", 0.6667, 0.8333, 0.4272], ["N", 0.5, 0.0, 0.4272], ["N", 0.6667, 0.3333, 0.4272], ["N", 0.8333, 0.6667, 0.4272], ["N", 0.8333, 0.1667, 0.4272], ["Ga", 0.0, 0.5, 0.3846], ["Ga", 0.1667, 0.8333, 0.3846], ["Ga", 0.0, 0.0, 0.3846], ["Ga", 0.1667, 0.3333, 0.3846], ["Ga", 0.3333, 0.6667, 0.3846], ["Ga", 0.3333, 0.1667, 0.3846], ["Ga", 0.5, 0.5, 0.3846], ["Ga", 0.6667, 0.8333, 0.3846], ["Ga", 0.5, 0.0, 0.3846], ["Ga", 0.6667, 0.3333, 0.3846], ["Ga", 0.8333, 0.6667, 0.3846], ["Ga", 0.8333, 0.1667, 0.3846], ["N", 0.1667, 0.6667, 0.3707], ["N", 0.3333, 1.0, 0.3707], ["N", 0.1667, 0.1667, 0.3707], ["N", 0.3333, 0.5, 0.3707], ["N", 0.5, 0.8333, 0.3707], ["N", 0.5, 0.3333, 0.3707], ["N", 0.6667, 0.6667, 0.3707], ["N", 0.8333, 1.0, 0.3707], ["N", 0.6667, 0.1667, 0.3707], ["N", 0.8333, 0.5, 0.3707], ["N", 0.0, 0.8333, 0.3707], ["N", 1.0, 0.3333, 0.3707], ["H", 0.3333, 1.0, 0.3485], ["H", 0.1667, 0.1667, 0.3485], ["H", 0.3333, 0.5, 0.3485], ["H", 0.5, 0.8333, 0.3485], ["H", 0.6667, 0.6667, 0.3485], ["H", 0.6667, 0.1667, 0.3485], ["H", 0.8333, 0.5, 0.3485], ["H", 0.0, 0.8333, 0.3485], ["H", 1.0, 0.3333, 0.3485], ["Ga", 0.9989, 0.4977, 0.9976], ["Ga", 0.1625, 0.8345, 0.0008], ["Ga", 0.9973, 0.0023, 0.9978], ["Ga", 0.164, 0.3306, 0.0011], ["Ga", 0.3332, 0.6707, 0.0017], ["Ga", 0.33, 0.1691, 0.9992], ["Ga", 0.4989, 0.5046, 0.9995], ["Ga", 0.6679, 0.8374, 0.0018], ["Ga", 0.4984, 0.0001, 0.0023], ["Ga", 0.6641, 0.3305, 0.999], ["Ga", 0.8314, 0.663, 0.9981], ["Ga", 0.8293, 0.167, 0.0019], ["N", 0.1625, 0.666, 0.0134], ["N", 0.3295, 0.0023, 0.0142], ["N", 0.1629, 0.164, 0.0143], ["N", 0.3321, 0.5015, 0.0138], ["N", 0.5008, 0.8352, 0.0157], ["N", 0.4987, 0.3365, 0.0127], ["N", 0.6674, 0.6672, 0.0134], ["N", 0.8348, 0.0018, 0.0146], ["N", 0.663, 0.168, 0.015], ["N", 0.8329, 0.4965, 0.0129], ["N", 0.9944, 0.8332, 0.0127], ["N", 0.9992, 0.3353, 0.0139], ["Ga", 0.1654, 0.666, 0.0562], ["Ga", 0.3326, 0.0007, 0.0565], ["Ga", 0.1658, 0.1655, 0.0564], ["Ga", 0.3335, 0.5001, 0.0564], ["Ga", 0.5004, 0.8337, 0.0574], ["Ga", 0.4999, 0.3337, 0.0558], ["Ga", 0.6672, 0.6664, 0.0561], ["Ga", 0.8344, 0.0003, 0.0567], ["Ga", 0.6663, 0.1674, 0.0569], ["Ga", 0.8337, 0.4994, 0.0556], ["Ga", 0.9985, 0.8336, 0.0557], ["Ga", 0.0001, 0.3344, 0.0563], ["N", 0.0, 0.5, 0.0705], ["N", 0.1667, 0.8333, 0.0705], ["N", 0.0, 0.0, 0.0705], ["N", 0.1667, 0.3333, 0.0705], ["N", 0.3333, 0.6667, 0.0705], ["N", 0.3333, 0.1667, 0.0705], ["N", 0.5, 0.5, 0.0705], ["N", 0.6667, 0.8333, 0.0705], ["N", 0.5, 0.0, 0.0705], ["N", 0.6667, 0.3333, 0.0705], ["N", 0.8333, 0.6667, 0.0705], ["N", 0.8333, 0.1667, 0.0705], ["Ga", 0.0, 0.5, 0.1131], ["Ga", 0.1667, 0.8333, 0.1131], ["Ga", 0.0, 0.0, 0.1131], ["Ga", 0.1667, 0.3333, 0.1131], ["Ga", 0.3333, 0.6667, 0.1131], ["Ga", 0.3333, 0.1667, 0.1131], ["Ga", 0.5, 0.5, 0.1131], ["Ga", 0.6667, 0.8333, 0.1131], ["Ga", 0.5, 0.0, 0.1131], ["Ga", 0.6667, 0.3333, 0.1131], ["Ga", 0.8333, 0.6667, 0.1131], ["Ga", 0.8333, 0.1667, 0.1131], ["N", 0.1667, 0.6667, 0.127], ["N", 0.3333, 1.0, 0.127], ["N", 0.1667, 0.1667, 0.127], ["N", 0.3333, 0.5, 0.127], ["N", 0.5, 0.8333, 0.127], ["N", 0.5, 0.3333, 0.127], ["N", 0.6667, 0.6667, 0.127], ["N", 0.8333, 1.0, 0.127], ["N", 0.6667, 0.1667, 0.127], ["N", 0.8333, 0.5, 0.127], ["N", 0.0, 0.8333, 0.127], ["N", 1.0, 0.3333, 0.127], ["Ga", 0.1667, 0.6667, 0.1696], ["Ga", 0.3333, 1.0, 0.1696], ["Ga", 0.1667, 0.1667, 0.1696], ["Ga", 0.3333, 0.5, 0.1696], ["Ga", 0.5, 0.8333, 0.1696], ["Ga", 0.5, 0.3333, 0.1696], ["Ga", 0.6667, 0.6667, 0.1696], ["Ga", 0.8333, 1.0, 0.1696], ["Ga", 0.6667, 0.1667, 0.1696], ["Ga", 0.8333, 0.5, 0.1696], ["Ga", 0.0, 0.8333, 0.1696], ["Ga", 1.0, 0.3333, 0.1696], ["N", 0.0, 0.5, 0.1835], ["N", 0.1667, 0.8333, 0.1835], ["N", 0.0, 0.0, 0.1835], ["N", 0.1667, 0.3333, 0.1835], ["N", 0.3333, 0.6667, 0.1835], ["N", 0.3333, 0.1667, 0.1835], ["N", 0.5, 0.5, 0.1835], ["N", 0.6667, 0.8333, 0.1835], ["N", 0.5, 0.0, 0.1835], ["N", 0.6667, 0.3333, 0.1835], ["N", 0.8333, 0.6667, 0.1835], ["N", 0.8333, 0.1667, 0.1835], ["Ga", 0.0, 0.5, 0.2261], ["Ga", 0.1667, 0.8333, 0.2261], ["Ga", 0.0, 0.0, 0.2261], ["Ga", 0.1667, 0.3333, 0.2261], ["Ga", 0.3333, 0.6667, 0.2261], ["Ga", 0.3333, 0.1667, 0.2261], ["Ga", 0.5, 0.5, 0.2261], ["Ga", 0.6667, 0.8333, 0.2261], ["Ga", 0.5, 0.0, 0.2261], ["Ga", 0.6667, 0.3333, 0.2261], ["Ga", 0.8333, 0.6667, 0.2261], ["Ga", 0.8333, 0.1667, 0.2261], ["N", 0.1667, 0.6667, 0.2401], ["N", 0.3333, 1.0, 0.2401], ["N", 0.1667, 0.1667, 0.2401], ["N", 0.3333, 0.5, 0.2401], ["N", 0.5, 0.8333, 0.2401], ["N", 0.5, 0.3333, 0.2401], ["N", 0.6667, 0.6667, 0.2401], ["N", 0.8333, 1.0, 0.2401], ["N", 0.6667, 0.1667, 0.2401], ["N", 0.8333, 0.5, 0.2401], ["N", 0.0, 0.8333, 0.2401], ["N", 1.0, 0.3333, 0.2401], ["H", 0.3333, 1.0, 0.2623], ["H", 0.1667, 0.1667, 0.2623], ["H", 0.3333, 0.5, 0.2623], ["H", 0.5, 0.8333, 0.2623], ["H", 0.6667, 0.6667, 0.2623], ["H", 0.6667, 0.1667, 0.2623], ["H", 0.8333, 0.5, 0.2623], ["H", 0.0, 0.8333, 0.2623], ["H", 1.0, 0.3333, 0.2623], ["O", 0.033, 0.5246, 0.8874], ["O", 0.0109, 0.4656, 0.654], ["O", 0.3606, 0.5059, 0.8656], ["O", 0.5213, 0.3789, 0.9129], ["O", 0.1568, 0.4649, 0.7092], ["Ga", 0.1879, 0.5067, 0.6721], ["O", 0.6507, 0.6723, 0.743], ["O", 0.7139, 0.5863, 0.8602], ["O", 0.947, 0.7101, 0.7468], ["Zr", 0.565, 0.2808, 0.724], ["Zr", 0.8197, 0.0216, 0.9354], ["Ga", 0.0113, 0.0961, 0.834], ["O", 0.6896, 0.261, 0.894], ["O", 0.0456, 0.3143, 0.7656], ["Ga", 0.7162, 0.1021, 0.7228], ["O", 0.3542, 0.8009, 0.7034], ["Zr", 0.0073, 0.5879, 0.8409], ["Ga", 0.6983, 0.5165, 0.6658], ["Ga", 0.7089, 0.9014, 0.821], ["O", 0.971, 0.9807, 0.6484], ["O", 0.4673, 0.7151, 0.9079], ["Zr", 0.3253, 0.3398, 0.9293], ["O", 0.6427, 0.3165, 0.9583], ["O", 0.3591, 0.7051, 0.9622], ["O", 0.6372, 0.9425, 0.6988], ["O", 0.1545, 0.067, 0.8208], ["O", 0.5594, 0.9339, 0.8193], ["Ga", 0.3509, 0.1969, 0.8358], ["O", 0.2041, 0.1708, 0.9071], ["Zr", 0.0582, 0.9255, 0.7326], ["O", 0.1785, 0.5636, 0.8384], ["O", 0.6449, 0.773, 0.7908], ["O", 0.4526, 0.9672, 0.6506], ["O", 0.3933, 0.7852, 0.86], ["O", 0.6501, 0.2125, 0.7999], ["Ga", 0.8364, 0.3156, 0.6694], ["O", 0.0117, 0.4939, 0.9555], ["Zr", 0.5262, 0.5355, 0.8397], ["O", 0.4007, 0.5997, 0.8094], ["O", 0.7522, 0.8599, 0.9058], ["Zr", 0.1636, 0.0076, 0.9309], ["O", 0.4282, 0.0891, 0.7024], ["Ga", 0.5102, 0.699, 0.9451], ["O", 0.4387, 0.2538, 0.7568], ["Zr", 0.264, 0.6107, 0.8857], ["Ga", 0.3199, 0.3028, 0.7406], ["Ga", 0.986, 0.1499, 0.7486], ["O", 0.4114, 0.3356, 0.7043], ["O", 0.1937, 0.8868, 0.7551], ["O", 0.8958, 0.1216, 0.7117], ["O", 0.0165, 0.7611, 0.8563], ["O", 0.1568, 0.9359, 0.6953], ["Zr", 0.8508, 0.7855, 0.8794], ["O", 0.7107, 0.3628, 0.6502], ["O", 0.1902, 0.6259, 0.7703], ["O", 0.753, 0.0678, 0.8633], ["Zr", 0.8221, 0.9826, 0.6781], ["Zr", 0.5887, 0.8817, 0.8795], ["O", 0.8234, 0.4027, 0.8468], ["O", 0.3392, 0.0403, 0.8503], ["O", 0.835, 0.1605, 0.652], ["O", 0.0087, 0.8246, 0.9124], ["Ga", 0.3165, 0.0047, 0.6697], ["O", 0.8274, 0.6255, 0.9588], ["O", 0.3087, 0.1808, 0.9592], ["O", 0.6557, 0.774, 0.8521], ["Ga", 0.3283, 0.8485, 0.9437], ["Zr", 0.7068, 0.4043, 0.8013], ["Ga", 0.673, 0.4833, 0.9387], ["Ga", 0.1639, 0.9169, 0.8372], ["O", 0.1647, 0.3237, 0.9615], ["O", 0.335, 0.1673, 0.6498], ["O", 0.2173, 0.7271, 0.9149], ["O", 0.8509, 0.6747, 0.6503], ["O", 0.3365, 0.6609, 0.6529], ["O", 0.871, 0.0397, 0.8087], ["Zr", 0.5597, 0.1449, 0.9279], ["Ga", 0.0723, 0.6983, 0.7745], ["O", 0.5408, 0.3445, 0.8453], ["O", 0.9553, 0.9655, 0.863], ["O", 0.892, 0.8592, 0.6988], ["O", 0.9208, 0.5661, 0.8003], ["O", 0.3483, 0.4732, 0.7543], ["O", 0.4819, 0.9982, 0.9629], ["Ga", 0.7634, 0.5923, 0.7383], ["O", 0.8172, 0.158, 0.9629], ["O", 0.749, 0.2662, 0.7043], ["O", 0.1737, 0.7813, 0.8128], ["O", 0.989, 0.0063, 0.9565], ["Ga", 0.5999, 0.0445, 0.7837], ["O", 0.9249, 0.9586, 0.7569], ["Zr", 0.3723, 0.9291, 0.7338], ["O", 0.3303, 0.3431, 0.8232], ["Ga", 0.0592, 0.3692, 0.9371], ["O", 0.7145, 0.4256, 0.7571], ["O", 0.7012, 0.4911, 0.7039], ["O", 0.5928, 0.5101, 0.7992], ["Ga", 0.004, 0.847, 0.6677], ["O", 0.1615, 0.8353, 0.9602], ["O", 0.6299, 0.0123, 0.9163], ["Ga", 0.7372, 0.8572, 0.7579], ["Zr", 0.0034, 0.6401, 0.9246], ["O", 0.1589, 0.8583, 0.6471], ["O", 0.2164, 0.3618, 0.6529], ["O", 0.0457, 0.2742, 0.8474], ["Ga", 0.2222, 0.4171, 0.8351], ["O", 0.6702, 0.8441, 0.9615], ["O", 0.5036, 0.5282, 0.9576], ["O", 0.1499, 0.1465, 0.7361], ["O", 0.6463, 0.8449, 0.6512], ["Ga", 0.5118, 0.5898, 0.7757], ["Ga", 0.6793, 0.4098, 0.8762], ["Ga", 0.1765, 0.4785, 0.7488], ["O", 0.3536, 0.0169, 0.9192], ["Ga", 0.4808, 0.8374, 0.673], ["O", 0.2271, 0.4523, 0.9154], ["Ga", 0.3584, 0.3311, 0.6674], ["Zr", 0.3579, 0.7596, 0.8116], ["O", 0.7285, 0.0225, 0.7588], ["Zr", 0.8661, 0.2598, 0.8728], ["O", 0.5254, 0.4806, 0.6503], ["O", 0.8044, 0.5399, 0.907], ["O", 0.5704, 0.1094, 0.7445], ["O", 0.9366, 0.2262, 0.9121], ["O", 0.4294, 0.8779, 0.7731]]}, "definitions": "The barrier for holes is the channel's valence edge less the insulator's, and that for electrons is the insulator's conduction edge less the channel's. By our own rule, the glass's valence edge passes over one filled level for every 20 anions, which in oxides usually puts it 0.2 to 0.7 eV under the highest, and with nitrogen can put it further. Its conduction edge passes over up to as many empty levels that are spread over fewer than ten atoms.", "run_times": ["r²SCAN and HSE06 on the channel's crystal (4 atoms): 11 s on 16 vCPUs (Intel Xeon).", "melt, quench and vibrations of the glass with PET-MAD, 6 runs (108 atoms): 845 to 2,530 s each on 4 vCPUs (AMD EPYC, Intel Xeon).", "r²SCAN relaxation of the glass in the DFT code, 6 runs (108 atoms): 100 to 278 s each on 16 vCPUs (AMD EPYC, Intel Xeon).", "levels of the glass in the DFT code, once with HSE06 and twice with dielectric-dependent PBE0, 6 runs (108 atoms): 224 to 487 s each on 16 vCPUs (AMD EPYC, Intel Xeon).", "melt and quench of the insulator on the channel with PET-MAD, 10 runs (293 atoms): 743 to 3,236 s each on 16 vCPUs (AMD EPYC, Intel Xeon).", "r²SCAN relaxation of the stack in the DFT code, 10 runs (383 atoms): 371 to 941 s each on 16 vCPUs (AMD EPYC, Intel Xeon)."]}